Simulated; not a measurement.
{"formula": "Y3Pd2Ag", "space_group": "Cmmm", "property": "orbital make-up of the electronic states", "method": {"name": "r²SCAN, with Löwdin's projections of the states", "program": "our DFT code", "known_error": "In our tests on 61 crystals, our DFT code and VASP agreed within 0.05 eV on a centre and 1 point on a share nine times in ten, but another choice of orbitals often changes a share by 10 to 60% of itself, and typically moves a centre by 0.1 eV, or by 0.3 for an early metal's d and 0.7 for a metal's p."}, "notes": ["Our DFT code projects the states on free atoms' orbitals, made orthogonal by Löwdin's method, and our own script averages over energy, so counts and shares are approximate.", "A shell's centre is the mean energy of the middle 80% of its filled states, over all its element's atoms, and its marks are the means around their 10% and 90% points. Its count includes its share of the bonds, so a formally empty shell has one too.", "Energies are from the Fermi level, and states are counted down to −12 eV, or −17 for Y 4d. A shell may have gaps between its marks, so its centre is a mean and needn't be a level. Weight in a distant band can pull a mark far out, and the centre too.", "Densities of states are of both spins, and are converged to about 5%, except beside narrow peaks and in dips. Those at the Fermi level are averaged over about 0.1 eV, so beside a steep edge they take in its tail.", "The rest of the states lies in shells that aren't named, such as most elements' outer s, or in no orbital, as between the atoms. Most metals' empty p shells aren't projected on, so their neighbours' counts and shares take in part of that weight.", "The d shell of Y is wide enough to take in part of the neighbours' states, so its weight in the filled states and at the Fermi level can be too high."], "structure": {"cell": {"a": 5.034, "b": 14.976, "c": 3.531}, "sites": [["Y", "2a", 0, 0, 0], ["Y", "4i", 0, 0.3283, 0], ["Pd", "4j", 0, 0.1642, 0.5], ["Ag", "2c", 0.5, 0, 0.5]], "relaxed_in": "r²SCAN", "starting_structure": "a calculated one from the Alexandria database"}, "values": {"filled_shells": {"Y 4d": {"electrons_per_atom": 2.0, "centre_eV": -2.18, "lower_mark_eV": -4.5, "upper_mark_eV": -0.3}, "Pd 4d": {"electrons_per_atom": 9.3, "centre_eV": -3.34, "lower_mark_eV": -3.9, "upper_mark_eV": -2.5}, "Ag 4d": {"electrons_per_atom": 9.7, "centre_eV": -5.41, "lower_mark_eV": -5.6, "upper_mark_eV": -4.8}}, "states_at_the_fermi_level_per_eV_per_atom": 0.67, "mean_states_per_eV_per_atom_in_ranges_from_the_fermi_level": {"−1.5 to 0 eV": 0.47, "−0.3 to 0 eV": 0.64, "0 to 0.3 eV": 0.64, "0 to 1.5 eV": 0.89}, "shares_at_the_fermi_level_percent": {"Y 4d": 61, "Pd 4d": 10, "Ag 4d": 2, "the rest": 28}, "states_at_the_fermi_level_per_eV_per_atom_of_its_element": {"Y 4d": 0.81, "Pd 4d": 0.19, "Ag 4d": 0.077}}, "ground_state": {"method": "r²SCAN", "program": "our DFT code", "energy_above_hull_meV_per_atom": 30, "magnetic_order": "none"}, "notes_on_the_results": {"notes": ["Within 1.5 eV of the Fermi level the density of states, per eV and atom and averaged over about 0.1 eV, is highest (1.51) at +1.15 eV. It stays above half of that from +0.63 to +1.38 eV. Within 1.5 eV of the Fermi level it is lowest (0.23) at the upper end of that range."]}, "run_times": {"this_property": ["Our DFT code, r²SCAN single point with density of states (6 atoms, 640 k-points, 3,724-point k-mesh for the density of states): 31 s on 16 vCPUs (Intel Xeon)."]}}